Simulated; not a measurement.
{"formula": "In12Ga4Ir2O15", "space_group": "Pnn2", "property": "effective masses", "method": {"name": "r²SCAN without spin–orbit coupling or phonons, as the bare bands' conductivity masses, averaged over each edge's carriers at 300 K", "program": "The DFT code and BoltzTraP2 26.3.1", "known_error": "In our tests against HSE06 with spin–orbit coupling, r²SCAN's mean masses were 8% off for the electrons of 12 semiconductors and 13% off for the holes of nine, which were mostly too light."}, "notes": ["A carrier's mass is the harmonic mean over directions.", "The distance to the next band is the least at one k-point, among the states within 0.1 eV of the edge.", "Coordinates of k are in the reciprocal axes of the conventional cell.", "The remaining notes are on the crystal's structure and ground state.", "The gap of an oxide of Zn, Cd, In or tetravalent Sn in r²SCAN is often half the real one."], "values": {"electron_mass_mₑ": 0.23, "electron_masses_by_direction_mₑ": {"along b": 0.2, "along c": 0.24, "along a": 0.25}, "electron_density_of_states_mass_mₑ": 0.22, "effective_density_of_conduction_states_at_300_K_per_cm3": 2.5e+18, "conduction_bottom_at": "Γ", "distance_to_the_next_conduction_band_eV": 0.29, "hole_mass_mₑ": 2.5, "hole_masses_by_direction_mₑ": {"along b": 1.5, "along a": 2.8, "along c": 5.7}, "hole_density_of_states_mass_mₑ": 5.2, "effective_density_of_valence_states_at_300_K_per_cm3": 2.9e+20, "valence_top_at": "near k = (0.01, 0, 0.28)", "distance_to_the_next_valence_band_eV": 0.0}, "structure": {"cell": {"a": 6.834, "b": 19.623, "c": 7.488}, "sites": [["In", "2a", 0, 0, 0], ["In", "2b", 0, 0.5, 0.4584], ["In", "4c", 0.0248, 0.1341, 0.2451], ["In", "4c", 0.0246, 0.3783, 0.7654], ["In", "4c", 0.0363, 0.1264, 0.7491], ["In", "4c", 0.0424, 0.3684, 0.2227], ["In", "4c", 0.2329, 0.7569, 0.9957], ["Ga", "4c", 0.224, 0.751, 0.4931], ["Ga", "4c", 0.2434, 0.5142, 1.0191], ["Ir", "4c", 0.2315, 0.8922, 0.9971], ["O", "2a", 0, 0, 0.5779], ["O", "4c", 0.0042, 0.8108, 0.5001], ["O", "4c", 0.0421, 0.3011, 0.9892], ["O", "4c", 0.1126, 0.4349, 0.9991], ["O", "4c", 0.2037, 0.5647, 0.2314], ["O", "4c", 0.2222, 0.7046, 0.2784], ["O", "4c", 0.2295, 0.7049, 0.7072], ["O", "4c", 0.2451, 0.5716, 0.8237]], "relaxed_in": "r²SCAN", "starting_structure": "a calculated one from the Materials Project"}, "ground_state": {"method": "r²SCAN", "program": "dft", "energy_above_hull_meV_per_atom": 0, "magnetic_order": "none"}, "run_times": {"this_property": ["r²SCAN single point with band energies, 7 runs (66 atoms, 12 k-points): from 20 s (bands at 1 k-point) to 10 min (bands at 320 k-points) on 16 vCPUs (AMD EPYC), summing to 39 min.", "BoltzTraP2, band interpolation and Boltzmann transport (66 atoms, 12 bands, 539 irreducible k-points): 9 s on 4 vCPUs (AMD EPYC).", "Together these used 10 vCPU-hours."]}}